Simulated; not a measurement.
{"material": "amorphous SiO₂/largely crystalline HfO₂ with an oxide layer of 75% Tl and 25% Lu", "family": "dipole layers between amorphous silica and largely crystalline hafnia", "design": {"dopant": "Tl", "codopant": "Lu", "share": 25}, "added_cations_1e14_per_cm2": {"Lu": 1.81, "Tl": 5.44}, "method": "Learned potentials made this structure. NEP89 quenched the two films, and PET-MAD relaxed them, and then, with every mass set to 25 u, melted the middle of the stack at 5000 K, held it at 3200 K for 4.5 ps, cooled it to 1400 K in 9 ps and then to 100 K, and relaxed it. r²SCAN at 500 eV (PAW, Γ point, dipole correction) then relaxed it for up to 12 steps, towards 0.12 eV/Å. Atoms tagged 0 stayed where the potentials put them, and those tagged 2 moved as one body. The undoped stacks' and crystalline oxides' values were calculated beforehand in the DFT code, with the same PAW files. A threshold shift is the vacuum step of a blank, which is the same stack with a layer of HfO₂, less this stack's.", "check_against_measurements": "This method missed its check: for six elements, differences between mean shifts were 0.32 V off, where 0.25 was allowed and predicting no change gives 0.44. That supports a large change's direction, and not its size. The other quantities are unchecked. No measured shift was compared for Lu. No measured shift was compared for Tl.", "limits": "There is no silicon channel, gate metal or fixed charge, and the layer was put at the interface by hand. The potentials have no explicit long-range electrostatics. PET-MAD's energies favour large dipoles more than r²SCAN's do, so it probably exaggerates differences between layers. The slab's free faces can set its gap. The melt's height is fixed by an assumed volume for each oxide, which the added thickness mostly repeats.", "note": "This is one small glass. Its step scatters from glass to glass by 0.6 to 1.2 V, depending on the layer, so only the mean of many is a prediction. A state's shares are as the DFT code divides it among the atoms, and another division would give other shares.", "zero_of_the_shifts": "The blank only adds HfO₂ to HfO₂, which should shift nothing, yet its vacuum step lies 0.26 ± 0.05 V from that of the stack with no layer, for an unknown cause. So the zero of these shifts is unsure by about that much, and those from the blank were mostly more negative than the measured ones.", "threshold_shift_of_all_cells_V": {"mean": -0.872, "standard_error": 0.071, "cells": 125, "mean_from_the_stack_with_no_layer": -0.607}, "r2SCAN": {"vacuum_step_hafnia_less_silica_eV": 1.039, "slab_gap_eV": 2.183, "highest_filled_state_shares": {"O": 0.63, "Si": 0.02, "Hf": 0.02, "Lu": 0.01, "Tl": 0.32}, "lowest_empty_state_shares": {"O": 0.36, "Si": 0.03, "Hf": 0.0, "Lu": 0.0, "Tl": 0.61}, "threshold_shift_V": -2.966, "largest_force_left_eV_per_angstrom": 0.073, "dopants": {"Lu": {"effective_coordination_number": 4.3, "oxygen_bond_angstrom": 2.128, "share_of_its_oxygens_on_Si": 0.89, "share_of_its_oxygens_on_Hf": 0.22}, "Tl": {"effective_coordination_number": 4.29, "oxygen_bond_angstrom": 2.764, "share_of_its_oxygens_on_Si": 0.72, "share_of_its_oxygens_on_Hf": 0.38}}, "Si_O_Si_bridges": 41, "oxygens_on_one_Si": 13, "O_O_bonds": 0}, "structure_from_the_learned_potentials": {"cell_angstrom": [10.5, 10.5, 29.0], "elements": "O O O O Si O O Si Si Si O O Si O O O O Si Si O O O O O Si Si O Si O O O O O Si Si Si O Si Si Si Si O O O O O O Si O O O O O O O O O O Si Si Si O O Si O O Si O O O Si O O O O O Hf O O Hf O O O O Hf O O O O O O O Hf O Hf O Hf O O Hf O O Hf Hf Hf Hf O Hf Hf O O Hf O O Hf O O O O O O Hf Hf O Hf O O O O O Hf Hf Hf O O Hf O Hf O O Hf O O O Lu Tl O O Tl Tl O O Lu Tl O Tl O Tl", "tags": "10110100000110001001000101100101011111111000110110010101111011101001000121111222212212211111221112221112111221121212212121112112121222221221122211111111111111", "positions_angstrom": [[1.459, 5.657, 10.556], [8.428, 9.501, 7.41], [1.083, 2.993, 9.658], [0.305, 5.384, 13.915], [6.46, 1.243, 5.933], [9.242, 4.643, 15.942], [7.334, 5.438, 5.65], [0.918, 10.482, 6.447], [5.293, 10.36, 8.178], [8.407, 6.592, 6.109], [3.147, 2.494, 6.016], [5.442, 5.085, 12.801], [7.833, 7.253, 12.687], [2.041, 4.934, 5.986], [6.105, 4.55, 7.9], [6.341, 0.931, 7.526], [5.003, 10.227, 9.721], [0.314, 2.493, 8.26], [7.405, 8.448, 8.105], [1.699, 0.078, 10.084], [0.814, 1.424, 7.17], [8.409, 8.034, 5.278], [5.873, 8.886, 7.717], [5.181, 5.309, 10.109], [0.693, 5.272, 6.854], [6.464, 9.76, 13.711], [6.681, 0.306, 12.534], [3.574, 0.929, 6.062], [9.287, 2.164, 8.653], [4.876, 2.788, 9.762], [3.861, 0.274, 7.537], [2.677, 0.56, 15.171], [2.281, 0.068, 5.549], [1.413, 9.347, 9.23], [1.557, 4.39, 13.708], [9.28, 5.075, 14.416], [7.137, 3.746, 11.266], [1.254, 6.849, 9.532], [8.781, 1.306, 10.001], [8.671, 3.587, 11.793], [4.273, 0.672, 14.922], [7.872, 6.982, 7.601], [10.147, 10.115, 5.499], [5.003, 0.852, 5.263], [9.011, 8.193, 11.968], [0.092, 8.098, 9.816], [0.218, 3.897, 7.519], [9.117, 8.79, 10.487], [4.836, 9.82, 14.143], [9.927, 5.966, 6.083], [1.153, 6.205, 8.082], [7.302, 6.309, 11.472], [7.592, 0.254, 5.273], [2.92, 5.203, 13.8], [3.555, 4.084, 8.027], [7.26, 1.128, 9.86], [2.408, 8.001, 9.386], [8.428, 6.404, 13.931], [0.797, 4.14, 10.796], [6.264, 4.364, 6.268], [6.194, 5.109, 11.4], [9.204, 2.099, 11.386], [9.723, 4.532, 10.951], [4.898, 4.13, 8.94], [8.76, 3.863, 13.381], [6.743, 2.852, 5.818], [3.355, 4.049, 6.401], [9.51, 10.33, 10.259], [0.94, 9.397, 7.651], [4.732, 4.597, 5.713], [8.635, 9.6, 5.8], [7.775, 8.44, 9.672], [4.453, 9.57, 21.921], [2.905, 7.842, 20.114], [1.636, 3.168, 14.747], [8.426, 4.348, 20.05], [9.65, 0.617, 18.136], [7.222, 0.824, 23.681], [1.924, 9.568, 21.715], [0.682, 2.57, 23.303], [7.222, 7.826, 23.693], [0.355, 7.783, 20.058], [7.222, 4.319, 23.687], [4.778, 4.324, 23.73], [4.29, 0.474, 18.273], [4.778, 7.818, 23.732], [4.457, 2.572, 21.916], [0.255, 9.325, 18.077], [8.416, 0.787, 20.08], [4.996, 0.766, 16.379], [3.158, 4.311, 19.956], [5.963, 1.126, 19.344], [5.927, 2.571, 23.31], [9.7, 9.57, 21.924], [1.602, 1.911, 16.269], [8.258, 6.133, 18.096], [7.304, 2.592, 19.619], [4.78, 0.823, 23.732], [7.173, 6.079, 21.732], [5.925, 9.57, 23.313], [0.24, 6.28, 17.975], [2.793, 6.046, 17.937], [9.524, 7.799, 18.583], [0.677, 6.071, 23.306], [1.788, 2.716, 19.472], [1.742, 9.498, 19.587], [10.401, 0.967, 16.344], [3.339, 7.82, 22.201], [5.921, 6.071, 23.313], [0.552, 4.376, 19.74], [8.258, 9.546, 18.071], [8.586, 7.822, 22.214], [0.637, 0.984, 19.428], [7.172, 9.572, 21.728], [7.016, 5.906, 19.613], [4.456, 6.073, 21.913], [10.034, 4.324, 23.734], [6.605, 8.183, 13.156], [1.975, 7.824, 23.679], [5.428, 9.278, 18.596], [9.702, 6.074, 21.92], [1.668, 6.153, 19.582], [6.98, 9.751, 19.618], [3.136, 0.753, 20.072], [3.342, 4.322, 22.198], [5.982, 4.054, 19.275], [3.024, 2.198, 17.832], [1.928, 2.573, 21.715], [4.848, 4.434, 16.368], [1.975, 4.318, 23.672], [4.369, 4.882, 18.194], [3.344, 0.821, 22.198], [8.59, 4.323, 22.213], [10.035, 0.822, 23.732], [9.704, 2.574, 21.92], [0.68, 9.568, 23.305], [0.75, 3.198, 17.629], [8.592, 0.822, 22.21], [1.975, 0.819, 23.669], [2.821, 9.689, 17.926], [9.704, 4.469, 18.036], [1.926, 6.077, 21.719], [10.033, 7.819, 23.737], [7.177, 2.576, 21.726], [5.612, 1.239, 10.994], [3.839, 7.261, 12.69], [1.408, 3.652, 12.203], [7.38, 9.922, 15.003], [6.17, 8.087, 16.452], [3.598, 7.651, 6.889], [5.429, 6.472, 18.665], [8.007, 7.841, 20.066], [4.575, 4.023, 14.407], [1.207, 0.772, 12.52], [4.597, 1.975, 13.991], [2.385, 7.865, 16.28], [8.608, 2.536, 18.08], [7.485, 1.804, 15.42]]}, "structure_after_r2SCAN": {"cell_angstrom": [10.5, 10.5, 29.0], "elements": "O O O O Si O O Si Si Si O O Si O O O O Si Si O O O O O Si Si O Si O O O O O Si Si Si O Si Si Si Si O O O O O O Si O O O O O O O O O O Si Si Si O O Si O O Si O O O Si O O O O O Hf O O Hf O O O O Hf O O O O O O O Hf O Hf O Hf O O Hf O O Hf Hf Hf Hf O Hf Hf O O Hf O O Hf O O O O O O Hf Hf O Hf O O O O O Hf Hf Hf O O Hf O Hf O O Hf O O O Lu Tl O O Tl Tl O O Lu Tl O Tl O Tl", "tags": "10110100000110001001000101100101011111111000110110010101111011101001000121111222212212211111221112221112111221121212212121112112121222221221122211111111111111", "positions_angstrom": [[1.464, 5.651, 10.526], [8.428, 9.501, 7.41], [1.134, 2.975, 9.614], [0.249, 5.522, 13.769], [6.46, 1.243, 5.933], [9.136, 4.628, 15.672], [7.334, 5.438, 5.65], [0.918, 10.482, 6.447], [5.293, 10.36, 8.178], [8.407, 6.592, 6.109], [3.147, 2.494, 6.016], [5.489, 5.143, 12.697], [7.786, 7.314, 12.565], [2.041, 4.934, 5.986], [6.105, 4.55, 7.9], [6.341, 0.931, 7.526], [4.996, 10.22, 9.722], [0.314, 2.493, 8.26], [7.405, 8.448, 8.105], [1.654, 0.057, 10.143], [0.814, 1.424, 7.17], [8.409, 8.034, 5.278], [5.873, 8.886, 7.717], [5.137, 5.368, 10.033], [0.693, 5.272, 6.854], [6.433, 9.792, 13.559], [6.894, 0.348, 12.457], [3.574, 0.929, 6.062], [9.287, 2.164, 8.653], [4.86, 2.798, 9.763], [3.861, 0.274, 7.537], [2.506, 0.775, 14.485], [2.281, 0.068, 5.549], [1.406, 9.36, 9.234], [1.543, 4.61, 13.5], [9.214, 5.165, 14.203], [7.128, 3.826, 11.056], [1.216, 6.856, 9.531], [8.707, 1.32, 9.966], [8.649, 3.652, 11.584], [4.122, 0.831, 14.325], [7.872, 6.982, 7.601], [10.147, 10.115, 5.499], [5.003, 0.852, 5.263], [9.012, 8.247, 11.932], [0.052, 8.097, 9.781], [0.218, 3.897, 7.519], [9.099, 8.822, 10.446], [4.743, 9.945, 13.674], [9.927, 5.966, 6.083], [1.153, 6.205, 8.082], [7.322, 6.36, 11.335], [7.592, 0.254, 5.273], [2.859, 5.482, 13.333], [3.555, 4.084, 8.027], [7.18, 1.194, 9.861], [2.381, 7.999, 9.399], [8.356, 6.507, 13.832], [0.782, 4.134, 10.707], [6.264, 4.364, 6.268], [6.202, 5.171, 11.29], [9.17, 2.138, 11.318], [9.705, 4.547, 10.703], [4.898, 4.13, 8.94], [8.73, 3.994, 13.147], [6.743, 2.852, 5.818], [3.355, 4.049, 6.401], [9.459, 10.351, 10.163], [0.94, 9.397, 7.651], [4.732, 4.597, 5.713], [8.635, 9.6, 5.8], [7.744, 8.452, 9.665], [4.318, 9.7, 21.441], [2.794, 7.984, 19.593], [1.944, 3.521, 14.631], [8.311, 4.458, 19.557], [9.58, 0.756, 17.651], [7.087, 0.953, 23.201], [1.789, 9.698, 21.235], [0.547, 2.7, 22.823], [7.086, 7.956, 23.213], [0.23, 7.924, 19.571], [7.086, 4.448, 23.207], [4.643, 4.454, 23.25], [4.19, 0.635, 17.783], [4.643, 7.948, 23.252], [4.322, 2.702, 21.436], [0.174, 9.424, 17.562], [8.291, 0.918, 19.609], [4.71, 1.083, 15.817], [3.027, 4.444, 19.504], [5.837, 1.247, 18.869], [5.792, 2.7, 22.83], [9.565, 9.699, 21.444], [1.614, 2.034, 15.929], [8.138, 6.25, 17.644], [7.169, 2.7, 19.152], [4.645, 0.952, 23.252], [7.038, 6.208, 21.252], [5.79, 9.7, 22.833], [0.122, 6.382, 17.524], [2.684, 6.148, 17.447], [9.399, 7.928, 18.108], [0.542, 6.2, 22.826], [1.663, 2.842, 19.071], [1.645, 9.629, 19.09], [10.391, 1.096, 15.844], [3.204, 7.95, 21.721], [5.786, 6.201, 22.833], [0.444, 4.506, 19.324], [8.2, 9.707, 17.64], [8.451, 7.952, 21.734], [0.527, 1.076, 18.983], [7.036, 9.702, 21.248], [6.89, 6.028, 19.144], [4.321, 6.202, 21.433], [9.899, 4.454, 23.254], [6.535, 8.241, 12.946], [1.84, 7.953, 23.199], [5.339, 9.442, 18.029], [9.567, 6.204, 21.44], [1.558, 6.297, 19.105], [6.883, 9.881, 19.128], [3.034, 0.85, 19.575], [3.207, 4.451, 21.718], [5.851, 4.179, 18.85], [2.964, 2.419, 17.459], [1.793, 2.703, 21.235], [4.8, 4.465, 15.978], [1.84, 4.447, 23.192], [4.232, 4.946, 17.768], [3.209, 0.95, 21.718], [8.455, 4.452, 21.733], [9.9, 0.952, 23.252], [9.569, 2.704, 21.44], [0.545, 9.698, 22.825], [0.597, 3.216, 17.254], [8.457, 0.951, 21.73], [1.84, 0.948, 23.189], [2.685, 9.924, 17.364], [9.574, 4.564, 17.698], [1.791, 6.207, 21.239], [9.898, 7.948, 23.257], [7.042, 2.706, 21.246], [5.513, 1.257, 11.091], [3.904, 7.515, 12.319], [1.269, 3.659, 12.159], [7.142, 9.888, 14.964], [5.488, 7.984, 16.09], [3.841, 7.334, 7.252], [5.292, 6.574, 18.205], [7.868, 7.97, 19.573], [4.329, 4.059, 14.066], [0.638, 0.448, 12.745], [4.546, 2.026, 13.267], [1.929, 7.952, 15.827], [8.464, 2.613, 17.604], [7.43, 1.88, 15.024]]}, "run_times": ["melt and quench of 2 cells with the learned potential PET-MAD, 64 runs (158 atoms): 1,978 to 5,809 s each on 4 vCPUs (AMD EPYC, Intel Xeon).", "r²SCAN relaxation, 126 runs (158 atoms): 113 to 1,008 s each on 16 vCPUs (AMD EPYC, Intel Xeon).", "HSE06 single point, 3 runs (158 atoms): 393 to 486 s each on 16 vCPUs (AMD EPYC)."]}